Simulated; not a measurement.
{"formula": "La6Co2Zn", "space_group": "Immm", "property": "magnetic ground state among collinear orders", "method": {"name": "r²SCAN", "program": "dft", "known_error": "On metals of V to Ni other than oxides and halides in our tests, it told rightly whether a magnet has a net moment or is an antiferromagnet in 82 of 96, made strong magnets' net moments 14% too large on average, and gave moments to 13 of 22 that have no magnetic order. Its competing phases and elements may have used any of our builds. Put on one zero, their energies agreed within 0.13 meV per atom in nine of ten, but about one magnetic run in fifty ended in another state."}, "notes": ["The moments are spins alone, and a site's is that within a sphere whose radius is about 0.4 of its atom's shortest bond.", "A label such as Co1 counts that element's sites, in the structure's order.", "r²SCAN puts the magnetic metals Cr, Fe and Co too low in energy beside many of their compounds, so one that has been made can seem unstable, most of all where that element is among its competing phases.", "Plain r²SCAN's moments in the antiferromagnetic metals that we tested were about right where the measured ones are large, but 1 to 2 μB too high where those are about 2 μB or less. Plain r²SCAN also gives moments, small or large, to many metals that have no magnetic order."], "caution": "Some of these results are doubtful; see the notes after them.", "values": {"magnetic_order": "antiferromagnetic", "kind_of_order_is_decided_in_this_method": false, "net_moment_μB_per_formula_unit": 0.0, "site_moments_μB": {"Co1": [0.33, -0.33]}, "list_of_orders": [{"order": "the ground state's order (spins opposed in none of the Co1–Co1 pairs at 6.32 Å and all at 7.14 Å)", "energy_meV_per_magnetic_atom": -1.9}, {"order": "spins opposed in all of the Co1–Co2 pairs at 4.16 Å, none of the Co1–Co1 pairs at 6.32 Å and none at 7.14 Å (0.3 μB on Co)", "energy_meV_per_magnetic_atom": -1.6}, {"order": "spins opposed in none of the Co1–Co1 pairs at 6.32 Å and half at 7.14 Å", "energy_meV_per_magnetic_atom": -1.0}, {"order": "no moments", "energy_meV_per_magnetic_atom": 0}]}, "structure": {"cell": {"a": 9.417, "b": 10.206, "c": 10.456}, "sites": [["La", "8l", 0, 0.2981, 0.2156], ["La", "8m", 0.19, 0, 0.167], ["La", "8n", 0.3033, 0.3292, 0], ["Co", "4g", 0, 0.1904, 0], ["Co", "4i", 0, 0, 0.352], ["Zn", "2b", 0, 0.5, 0.5], ["Zn", "2d", 0.5, 0, 0.5]], "relaxed_in": "r²SCAN", "starting_structure": "a calculated one from the Alexandria database"}, "ground_state": {"method": "r²SCAN", "program": "dft", "energy_above_hull_meV_per_atom": 36}, "notes_on_the_results": {"notes": ["By their coarse meshes of k-points, the list's energies can be several meV off.", "The magnetic order is undecided, since the lowest states are too close to rank with confidence. The values are for one of them. Spins are parallel out to 6.32 Å, and opposed in all of the Co1–Co1 pairs at 7.14 Å and in all at 8.69 Å. The spins form alternating (001) layers, 5.2 Å apart. DFT often gives a metal weak moments that the real one lacks, so this one's may not be real.", "This is the lowest state found from nine collinear starts. The list's distances and energies, per magnetic atom, are from rougher runs with fewer k-points, on the structure relaxed from parallel spins. With the full k-points, and relaxed only where that promised a gain, this state lies 1.1 meV per magnetic atom below the state without moments. Relaxing this order promised next to no gain, so its structure is the one to which the parallel start relaxed. The atoms that count as magnetic here are half of the Co."]}}